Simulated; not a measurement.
{"formula": "SnWO4", "space_group": "P2_1/c", "property": "Bader charges", "method": {"name": "r²SCAN, with Bader's analysis of the density", "program": "our DFT code", "known_error": "In our tests on over 100 crystals, our DFT code's and VASP's mean charges of an element differed by 0.01 e in the median, and by about 0.3 e at most, in perchlorates, where our DFT code's match a calculation with all the electrons."}, "notes": ["Sites are numbered by element in the order of the structure's list, and are given only where an element's atoms differ by 0.05 e or more.", "A Bader charge is not an oxidation state: in a salt it's usually smaller, and in an alloy it also counts how the atoms share the space.", "Our own script averages the atoms' charges, and gives any maximum of the density on a bond between two like atoms of a non-metal or metalloid to those atoms.", "The values leave out spin–orbit coupling.", "The remaining notes are on the crystal's structure and ground state.", "The gap in r²SCAN is typically 20 to 30% too narrow, by our tests."], "values": {"mean_charges_e": {"Sn": 1.58, "W": 3.06, "O": -1.16}, "charges_of_unlike_sites_e": {"O1": -1.1, "O2": -1.16, "O3": -1.24, "O4": -1.13}, "mean_basin_volumes_Å3": {"Sn": 20.9, "W": 9.1, "O": 14.4}}, "structure": {"cell": {"a": 5.467, "b": 4.932, "c": 13.456, "beta": 104.78}, "sites": [["Sn", "4e", 0.1793, 0.2396, 0.1568], ["W", "4e", 0.3775, 0.2427, 0.9253], ["O", "4e", 0.0769, 0.1072, 0.371], ["O", "4e", 0.2753, 0.5471, 0.4927], ["O", "4e", 0.4032, 0.0558, 0.5701], ["O", "4e", 0.4225, 0.0958, 0.8082]], "relaxed_in": "r²SCAN", "starting_structure": "a guess, made by putting other elements into another crystal's structure, and relaxing or resizing it with learned potentials"}, "ground_state": {"method": "r²SCAN", "program": "our DFT code", "energy_above_hull_meV_per_atom": 26, "magnetic_order": "none"}, "notes_on_the_results": {"notes": ["The remaining notes are on the crystal's structure and ground state.", "Another structure of this formula, a measured one (COD 9007595) in space group Pnna, lies 24 meV per atom below the crystal."]}, "run_times": {"this_property": ["Our DFT code, r²SCAN single point with Bader charges (24 atoms, 120 k-points): 15 s on 16 vCPUs (AMD EPYC)."]}}